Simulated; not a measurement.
{"title": "Diffusion of Pt through hexagonal MoC, by Mo vacancies", "series": ["Guests in hexagonal MoC, on the Mo site", "Pt in conducting carbides, on a metal's site"], "method": "Plane-wave PAW DFT in our DFT code, in a neutral periodic cell of the ideal crystal, of fixed size, at 0 K, with no zero-point energy or spin–orbit coupling. The learned potential PET-OMat-S 1.0 proposed starting structures, and gives none of the values. r²SCAN relaxed them with quicker settings: a 2×2×2 k-mesh, a smearing of 0.2 eV, coarser grids, larger cores for a host's late metals, and plane waves that fade out around 390 eV. r²SCAN's energies are single points at those structures, on a 6×6×6 mesh (interpolated from a coarser one) with that cutoff at 570 eV and a search for lower electronic and magnetic states, and are extrapolated from a smearing of 0.1 eV to none. PBEsol, RPBE and optB86b-vdW gave single points on the coarse mesh, with spin only where r²SCAN has moments and with those structures stretched to each one's own lattice, and take r²SCAN's correction for the mesh.", "search": "The potential found 36 forms and tried 162 paths between them. r²SCAN then made 37 relaxations, screened the saddles that could matter by single points, and made 32 climbing-image elastic bands, from bent starts. No saddle's vibrations were calculated. The search allows one vacancy, within 5.1 Å of the guest, and at most one host atom on a wrong site, so it leaves out clusters of vacancies. This is diffusion through the perfect lattice, while in a real film grain boundaries are often much faster.", "definitions": "The migration barrier is the highest saddle of the lowest path found on which the guest can travel without end, over the defect's lowest form. The pair has to travel as a whole, so the vacancy must also get round the guest, or leave it and come back. A binding energy is positive where the two attract. The activation energies are the highest saddle over the lone guest on its site, with and without the cost of making the vacancy, and hold at low temperature while few guests are paired. But where a vacancy costs less than the binding energy, most guests on these sites are paired in equilibrium, so the one with equilibrium vacancies counts from the pair, and equals the migration barrier. Clusters aren't allowed for. A guest that prefers another sort of site has to pay that difference too. A removed host atom goes to a reservoir at either of two limits. Each is where the host meets that pure element (body-centred cubic Mo; diamond) or, if that comes first, where the other element's vacancies cost nothing. Each method has its own limits, which are named as in r²SCAN. These are outer bounds, which ignore antisites, the host's other compounds and any that the guest would form. A relaxation volume is by how much the defect would swell the crystal at a fixed shape (which the bulk modulus also assumes), and directions are on the conventional cell's three axes.", "known_errors": "Against measurements, the main method's activation energies with equilibrium vacancies, taken at a pure element's chemical potential or midway between the two and not at these records' narrower limits, were 51% off on average (2.25 eV, and at worst 101% too high, for Mo in MoSi₂) for 10 cases in TiC, ZrC, NbC, NiAl, MoSi₂, TiSi₂, CoSi₂ and TiN, and 9 were too high. That misses our mark for the values. The other functionals erred alike. The cell's size and the search's limits explain a part. The rest, which wasn't tested, is probably that real samples are off stoichiometry, and diffuse by clusters of defects or along boundaries. So diffusion in a real film may be many decades faster. The barrier wasn't checked apart from the other terms. In tests, a final mesh 1.6 times as dense moved 9 barriers by 0.01 eV on average (0.4% of their size, and 0.03 eV at most), and 21 vacancies' formation energies by 0.03 eV on average (1.4% of their size, and 0.13 eV at most). Cells of twice the size moved 14 barriers by 0.09 eV on average (3.0% of their size, and 0.39 eV at most), and 12 vacancies' formation energies by 0.07 eV on average (2.3% of their size, and 0.29 eV at most). VASP in our DFT code's place moved 7 barriers by 0.01 eV on average (0.3% of their size, and 0.02 eV at most), and 4 vacancies' formation energies by 0.01 eV on average (0.3% of their size, and 0.02 eV at most). The search can miss a lower path or form. Of 53 routes that a test searched again, twice as hard and with other potentials, 4 ended with a saddle or a resting form over 0.1 eV lower, and 2 with one that much higher, by up to 23% of the barrier. Binding energies are less sure in proportion. The denser mesh moved 7 of them by 0.03 eV on average (9% of their size, and 0.06 eV at most), and the larger cells moved 10 by 0.04 eV (10%, and 0.14 eV at most).", "host": {"name": "hexagonal MoC", "structure": "WC type", "space_group": "P-6m2 (187)", "r²SCAN lattice constants, Å": [2.912, 2.912, 2.817], "r²SCAN bulk modulus, GPa": 365, "supercell": "128 sites, at least 11.27 Å from their images", "formation energy, eV per atom": {"r²SCAN": -0.21, "PBEsol": -0.22, "RPBE": -0.18, "optB86b-vdW": -0.22}, "r²SCAN mean Bader charges, e": {"Mo": 1.34, "C": -1.34}, "r²SCAN chemical potentials, in eV from the pure elements'": {"Mo-rich": {"Mo": 0.0, "C": -0.43}, "C-rich": {"Mo": -0.43, "C": 0.0}}}, "values": {"migration barrier, eV": {"r²SCAN": 3.33, "PBEsol": 3.54, "RPBE": 3.3, "optB86b-vdW": 3.45}, "vacancy's formation energy, eV": {"against pure Mo": {"r²SCAN": 5.99, "PBEsol": 6.28, "RPBE": 5.59, "optB86b-vdW": 6.09}, "Mo-rich": {"r²SCAN": 5.99, "PBEsol": 6.28, "RPBE": 5.59, "optB86b-vdW": 6.09}, "C-rich": {"r²SCAN": 5.57, "PBEsol": 5.83, "RPBE": 5.22, "optB86b-vdW": 5.64}}, "activation energy with equilibrium vacancies, eV": {"Mo-rich": {"r²SCAN": 8.52, "PBEsol": 9.08, "RPBE": 8.11, "optB86b-vdW": 8.78}, "C-rich": {"r²SCAN": 8.1, "PBEsol": 8.63, "RPBE": 7.74, "optB86b-vdW": 8.33}}, "binding energy of the lowest pair, eV": {"r²SCAN": 0.8, "PBEsol": 0.75, "RPBE": 0.77, "optB86b-vdW": 0.76}, "activation energy at a fixed concentration of vacancies, eV": {"r²SCAN": 2.53, "PBEsol": 2.8, "RPBE": 2.52, "optB86b-vdW": 2.69}, "r²SCAN binding energy of a pair 5.04 Å apart, partly with the quicker settings, eV": 0.19, "the path's highest hop that moves the guest": {"in which": "the guest moves 2.89 Å", "its top over the lowest pair, eV": {"r²SCAN": 3.27, "PBEsol": 3.47, "RPBE": 3.13, "optB86b-vdW": 3.33}}, "directions": "That barrier is for travel within the (0 0 1) plane or any equivalent. A vacancy that goes further than 5.1 Å from the guest wasn't tried, and might open more directions at that barrier.", "migration barrier in all three dimensions (an upper bound), eV": {"r²SCAN": 3.62, "PBEsol": 3.77, "RPBE": 3.51, "optB86b-vdW": 3.66}, "agreement": "r²SCAN, PBEsol, RPBE and optB86b-vdW put the migration barrier from 3.30 to 3.54 eV, a spread of 7% of r²SCAN's value."}, "rates": {"about": "Each is log₁₀ of a rate in s⁻¹, as ν exp(−E/kT) with that functional's energy. ν is 4.3 THz, the frequency in a sine-shaped well of the limiting hop's r²SCAN height, length and mass. That leaves out the entropy and the number of equivalent hops, which can add two or more decades, and an error of 0.1 eV is 0.75 decades at 400 °C.", "one pair's passages over the highest saddle": {"100 °C": {"r²SCAN": -32.3, "PBEsol": -35.2, "RPBE": -31.9, "optB86b-vdW": -33.9}, "400 °C": {"r²SCAN": -12.3, "PBEsol": -13.9, "RPBE": -12.0, "optB86b-vdW": -13.2}, "800 °C": {"r²SCAN": -3.0, "PBEsol": -4.0, "RPBE": -2.8, "optB86b-vdW": -3.6}}}, "the lowest form, in r²SCAN": {"form": "The guest is on a site of Mo, 0.18 Å from its centre. Empty site: Mo (2.6 Å from the guest).", "guest's nearest atoms' distances, Å": {"C": [2.17, 2.17, 2.17, 2.39, 2.4, 2.4]}, "guest's Bader charge, e": 0.13, "guest's Bader volume, Å³": 15.7, "guest's moment, μB": 0.0, "relaxation volume, Å³": -1.4, "atoms around the guest (x y z from it, Å)": "C 0.00 1.82 -1.19; C -1.58 -0.91 -1.18; C 1.58 -0.91 -1.18; C 0.00 1.75 1.62; C 1.53 -0.89 1.63; C -1.53 -0.89 1.63; Mo 1.45 2.52 0.18; Mo -1.45 2.52 0.18; Mo 2.91 -0.02 0.18; Mo -2.91 -0.02 0.18; Mo 1.47 -2.52 0.18; Mo -1.47 -2.52 0.18; Mo 0.00 0.00 2.99"}, "the highest saddle, in r²SCAN": {"on a hop in which": "an atom of Mo moves 2.82 Å", "that atom's nearest atoms' distances, Å": {"C": [1.95, 1.95, 2.43, 2.43, 2.48, 2.48], "Mo": [2.46]}, "guest's nearest atoms' distances, Å": {"C": [2.22, 2.22, 2.22, 2.22, 2.31, 2.31], "Mo": [2.83, 2.83, 2.83, 2.83]}, "guest's Bader charge, e": 0.16, "guest's Bader volume, Å³": 15.2, "guest's moment, μB": 0.0, "relaxation volume, Å³": 1.3, "atoms around the guest (x y z from it, Å)": "C 0.11 1.70 -1.42; C 0.11 1.70 1.42; C -1.43 -0.95 -1.42; C -1.43 -0.95 1.42; C 1.50 -0.87 -1.53; C 1.50 -0.87 1.53; Mo -1.35 2.48 0.00; Mo 0.09 -0.05 -2.82; Mo 0.09 -0.05 2.82; Mo -2.83 -0.08 0.00; Mo 1.59 2.43 0.00; Mo -1.31 -2.60 0.00; Mo 2.52 -1.52 0.00"}, "path": {"about": "Energies here are r²SCAN's with the quicker settings, over form A, which is the lowest with the final ones. These hops can be repeated without end, and each round advances the guest by 2.52 Å along [1 2 0] on average.", "forms": {"A": {"energy, eV": 0.0, "form": "The guest is on a site of Mo, 0.18 Å from its centre. Empty site: Mo (2.6 Å from the guest)."}, "B": {"energy, eV": 0.43, "form": "The guest is on a site of Mo, 0.02 Å from its centre. Empty site: Mo (2.9 Å from the guest)."}}, "hops": [{"from": "B", "to": "B", "in which": "an atom of Mo moves 2.82 Å", "top, eV": 3.37}, {"from": "B", "to": "B", "in which": "an atom of Mo moves 2.85 Å", "top, eV": 3.26}, {"from": "B", "to": "B", "in which": "the guest moves 2.89 Å", "top, eV": 3.27}]}, "run_times": ["r²SCAN relaxation of the perfect supercell, in our DFT code (128 atoms): 54 s on 16 vCPUs (AMD EPYC).", "r²SCAN single points at the full cutoff, on the fine mesh with a search for lower electronic states, and on the coarse mesh, in our DFT code, 10 runs (127 to 128 atoms): 33 to 47 s each on one H100.", "single points in PBEsol, RPBE, optB86b-vdW, in our DFT code, 4 runs (127 to 128 atoms): 11 to 43 s each on one H100.", "relaxations of a reference crystal or molecule in each functional, in our DFT code, 8 runs (1 to 8 atoms): 9 to 29 s each on 8 vCPUs (AMD EPYC, AMD EPYC 9755, Intel Xeon, Intel Xeon 6975P-C).", "a search for forms and paths with the learned potential PET-OMat-S 1.0, which only proposes structures (127 atoms): 1,834 s on 8 vCPUs (AMD EPYC).", "a stretch of the search for the lowest path, which is many r²SCAN relaxations and elastic bands, in our DFT code (127 atoms): 750 s on one H100.", "a search for single sites' forms with the learned potential PET-OMat-S 1.0, which only proposes structures, 2 runs (127 to 128 atoms): 51 to 419 s each on 4 vCPUs (AMD EPYC, Intel Xeon).", "r²SCAN relaxations of one site, in our DFT code, 2 runs (127 to 128 atoms): 92 to 503 s each on 8 vCPUs (AMD EPYC, AMD EPYC 9755)."]}